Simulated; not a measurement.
{"series": "Ions by the loss of X from ScX3, in the gas", "what_changes": "the ligand X", "about": "These values are gathered from the members' own records, and the series may have further members that aren't given here. A pair of members is compared in the methods that have both. The methods disagree on it if two put it in opposite orders, each by more than any stated margin, and it's otherwise too close to tell if one is within that margin. Signs are counted likewise. A percentage is null where the mean size is within the margin. Agreement between methods doesn't show that they're right.", "quantities": [{"quantity": "the threshold at 0 K of dissociative attachment, with the electron on what is lost, in eV", "methods_and_checks": ["A threshold is the least energy that an electron has to bring for the parts at rest, with no barrier or resonance calculated, and a negative one means that the step gives out energy. Single points in PySCF, in a triple-zeta basis with diffuse functions (quadruple zeta for CCSD(T)), on ωB97X-D3(BJ) structures, with a shared spin–orbit shift and, unless the value is vertical, zero-point energy. A member may never have been made. Each ion has the lowest form that any start reached. Other isomers weren't searched for, and may lie lower. Thresholds of attachment aren't checked against measurements."], "members": [{"member": "e⁻ + ScCp3 → ScCp2 + Cp⁻ (X = Cp)", "ωB97M-V": 1.21, "PBE0-D3(BJ)": 1.17, "r²SCAN-D4": 1.24, "B2GP-PLYP-D3(BJ)": 1.45}, {"member": "e⁻ + Sc(MeCp)3 → Sc(MeCp)2 + MeCp⁻ (X = MeCp, methylcyclopentadienyl)", "ωB97M-V": 1.39, "PBE0-D3(BJ)": 1.34, "r²SCAN-D4": 1.37, "B2GP-PLYP-D3(BJ)": 1.66}, {"member": "e⁻ + Sc(allyl)3 → Sc(allyl)2 + allyl⁻ (X = allyl, allyl)", "ωB97M-V": 2.49, "PBE0-D3(BJ)": 2.41, "r²SCAN-D4": 2.46, "B2GP-PLYP-D3(BJ)": 2.7}, {"member": "e⁻ + ScH3 → ScH2 + H⁻ (X = H)", "ωB97M-V": 2.22, "PBE0-D3(BJ)": 2.26, "r²SCAN-D4": 2.23, "B2GP-PLYP-D3(BJ)": 2.44, "CCSD(T)": 2.39}, {"member": "e⁻ + ScMe3 → ScMe2 + CH3⁻ (X = Me)", "ωB97M-V": 2.88, "PBE0-D3(BJ)": 2.87, "r²SCAN-D4": 2.8, "B2GP-PLYP-D3(BJ)": 2.91, "CCSD(T)": 2.98}, {"member": "e⁻ + ScEt3 → ScEt2 + C2H5⁻ (X = Et)", "note": "ScEt3 has 3 further Sc–C contacts at a bonding distance (2.54, 2.55, 2.56 Å) and 3 further Sc–H contacts at a bonding distance (2.23, 2.24, 2.25 Å).", "ωB97M-V": 3.16, "PBE0-D3(BJ)": 3.15, "r²SCAN-D4": 3.19, "B2GP-PLYP-D3(BJ)": 3.24, "CCSD(T)": 3.29}, {"member": "e⁻ + Sc(vinyl)3 → Sc(vinyl)2 + C2H3⁻ (X = vinyl, vinyl)", "note": "Sc(vinyl)3 has 3 further Sc–C contacts at a bonding distance (2.46, 2.47 Å) and 3 further Sc–H contacts at a bonding distance (2.18, 2.19 Å). Sc(vinyl)2 has 2 further Sc–C contacts at a bonding distance (2.46 Å) and 2 further Sc–H contacts at a bonding distance (2.16 Å).", "ωB97M-V": 2.9, "PBE0-D3(BJ)": 2.94, "r²SCAN-D4": 2.95, "B2GP-PLYP-D3(BJ)": 3.09, "CCSD(T)": 3.14}, {"member": "e⁻ + Sc(SiH3)3 → Sc(SiH3)2 + SiH3⁻ (X = SiH3, silyl)", "note": "In PBE0-D3(BJ) and r²SCAN-D4, Sc(SiH3)2 slid away from the electronic state that it started in.", "ωB97M-V": 0.7, "PBE0-D3(BJ)": 0.89, "r²SCAN-D4": 0.91, "B2GP-PLYP-D3(BJ)": 1.06, "CCSD(T)": 1.04}, {"member": "e⁻ + ScF3 → ScF2 + F⁻ (X = F)", "ωB97M-V": 3.44, "PBE0-D3(BJ)": 3.42, "r²SCAN-D4": 3.49, "B2GP-PLYP-D3(BJ)": 3.44, "CCSD(T)": 3.58}, {"member": "e⁻ + ScCl3 → ScCl2 + Cl⁻ (X = Cl)", "note": "ωB97M-V is 0.43 eV from CCSD(T) for this value, so the main value is unsure.", "ωB97M-V": 1.51, "PBE0-D3(BJ)": 1.68, "r²SCAN-D4": 1.71, "B2GP-PLYP-D3(BJ)": 1.8, "CCSD(T)": 1.93}, {"member": "e⁻ + ScBr3 → ScBr2 + Br⁻ (X = Br)", "note": "ωB97M-V is 0.40 eV from CCSD(T) for this value, so the main value is unsure.", "ωB97M-V": 1.01, "PBE0-D3(BJ)": 1.21, "r²SCAN-D4": 1.26, "B2GP-PLYP-D3(BJ)": 1.37, "CCSD(T)": 1.42}, {"member": "e⁻ + Sc(NCO)3 → Sc(NCO)2 + NCO⁻ (X = NCO, isocyanato)", "ωB97M-V": 1.7, "PBE0-D3(BJ)": 1.8, "r²SCAN-D4": 1.85, "B2GP-PLYP-D3(BJ)": 1.83, "CCSD(T)": 1.85}, {"member": "e⁻ + Sc(NH2)3 → Sc(NH2)2 + NH2⁻ (X = NH2, amido)", "ωB97M-V": 3.72, "PBE0-D3(BJ)": 3.68, "r²SCAN-D4": 3.69, "B2GP-PLYP-D3(BJ)": 3.72, "CCSD(T)": 3.72}, {"member": "e⁻ + Sc(NHMe)3 → Sc(NHMe)2 + NHMe⁻ (X = NHMe, methylamido)", "ωB97M-V": 3.62, "PBE0-D3(BJ)": 3.57, "r²SCAN-D4": 3.55, "B2GP-PLYP-D3(BJ)": 3.66, "CCSD(T)": 3.65}, {"member": "e⁻ + Sc(NMe2)3 → Sc(NMe2)2 + NMe2⁻ (X = NMe2, dimethylamido)", "ωB97M-V": 3.29, "PBE0-D3(BJ)": 3.17, "r²SCAN-D4": 3.09, "B2GP-PLYP-D3(BJ)": 3.32}, {"member": "e⁻ + Sc(OH)3 → Sc(OH)2 + OH⁻ (X = OH, hydroxo)", "ωB97M-V": 3.72, "PBE0-D3(BJ)": 3.68, "r²SCAN-D4": 3.71, "B2GP-PLYP-D3(BJ)": 3.71, "CCSD(T)": 3.78}, {"member": "e⁻ + Sc(OMe)3 → Sc(OMe)2 + OCH3⁻ (X = OMe, methoxo)", "ωB97M-V": 3.37, "PBE0-D3(BJ)": 3.28, "r²SCAN-D4": 3.29, "B2GP-PLYP-D3(BJ)": 3.42, "CCSD(T)": 3.48}, {"member": "e⁻ + Sc(OEt)3 → Sc(OEt)2 + OEt⁻ (X = OEt, ethoxo)", "ωB97M-V": 3.27, "PBE0-D3(BJ)": 3.17, "r²SCAN-D4": 3.15, "B2GP-PLYP-D3(BJ)": 3.32}, {"member": "e⁻ + Sc(SH)3 → Sc(SH)2 + SH⁻ (X = SH, sulfanyl)", "ωB97M-V": 1.6, "PBE0-D3(BJ)": 1.72, "r²SCAN-D4": 1.78, "B2GP-PLYP-D3(BJ)": 1.84, "CCSD(T)": 1.81}, {"member": "e⁻ + Sc(SMe)3 → Sc(SMe)2 + SMe⁻ (X = SMe, methanethiolato)", "note": "Sc(SMe)3 has 1 further Sc–H contact at a bonding distance (2.21 Å). Sc(SMe)2 has 2 further Sc–H contacts at a bonding distance (2.22, 2.25 Å).", "ωB97M-V": 1.92, "PBE0-D3(BJ)": 2.06, "r²SCAN-D4": 2.07, "B2GP-PLYP-D3(BJ)": 2.2, "CCSD(T)": 2.15}, {"member": "e⁻ + Sc(OAc)3 → Sc(OAc)2 + OAc⁻ (X = OAc, acetato)", "ωB97M-V": 2.56, "PBE0-D3(BJ)": 2.5, "r²SCAN-D4": 2.6, "B2GP-PLYP-D3(BJ)": 2.73}], "agreement": {"margin": 0.05, "all methods": {"on_each_member's_sign": {"agree": 21, "disagree": 0}, "on_each_pair's_order": {"agree": 198, "disagree": 3, "too_close_to_tell": 9}}, "PBE0-D3(BJ) against ωB97M-V": {"on_each_member's_sign": {"agree": 21, "disagree": 0}, "on_each_pair's_order": {"agree": 203, "disagree": 0, "too_close_to_tell": 7}, "mean_difference": 0.0138, "mean_absolute_difference_as_percent_of_the_mean_size": 3.3, "mean_absolute_difference_in_changes_between_members_as_percent_of_their_mean_size": 10.0}, "r²SCAN-D4 against ωB97M-V": {"on_each_member's_sign": {"agree": 21, "disagree": 0}, "on_each_pair's_order": {"agree": 204, "disagree": 1, "too_close_to_tell": 5}, "mean_difference": 0.0338, "mean_absolute_difference_as_percent_of_the_mean_size": 3.9, "mean_absolute_difference_in_changes_between_members_as_percent_of_their_mean_size": 12.0}, "B2GP-PLYP-D3(BJ) against ωB97M-V": {"on_each_member's_sign": {"agree": 21, "disagree": 0}, "on_each_pair's_order": {"agree": 201, "disagree": 0, "too_close_to_tell": 9}, "mean_difference": 0.154, "mean_absolute_difference_as_percent_of_the_mean_size": 6.3, "mean_absolute_difference_in_changes_between_members_as_percent_of_their_mean_size": 12.6}, "CCSD(T) against ωB97M-V": {"on_each_member's_sign": {"agree": 15, "disagree": 0}, "on_each_pair's_order": {"agree": 100, "disagree": 2, "too_close_to_tell": 3}, "mean_difference": 0.183, "mean_absolute_difference_as_percent_of_the_mean_size": 7.3, "mean_absolute_difference_in_changes_between_members_as_percent_of_their_mean_size": 12.2}}}, {"quantity": "the threshold at 0 K of dissociative ionisation, in eV", "methods_and_checks": ["A threshold is the least energy that an electron has to bring for the parts at rest, with no barrier or resonance calculated, and a negative one means that the step gives out energy. Single points in PySCF, in a triple-zeta basis with diffuse functions (quadruple zeta for CCSD(T)), on ωB97X-D3(BJ) structures, with a shared spin–orbit shift and, unless the value is vertical, zero-point energy. A member may never have been made. Each ion has the lowest form that any start reached. Other isomers weren't searched for, and may lie lower. The check that follows covers only the members that are marked as within it. On 16 measured thresholds of dissociative ionisation (of halomethanes, three hydrides and three carbonyls), ωB97M-V is off by a mean of 0.25 eV (2.1%), which passes the limit of 3% that was set beforehand, as do its trends."], "members": [{"member": "e⁻ + ScCp3 → ScCp2⁺ + Cp + 2 e⁻ (X = Cp)", "ωB97M-V": 8.18, "PBE0-D3(BJ)": 8.07, "r²SCAN-D4": 8.11, "B2GP-PLYP-D3(BJ)": 8.33}, {"member": "e⁻ + Sc(MeCp)3 → Sc(MeCp)2⁺ + MeCp + 2 e⁻ (X = MeCp, methylcyclopentadienyl)", "ωB97M-V": 7.99, "PBE0-D3(BJ)": 7.85, "r²SCAN-D4": 7.86, "B2GP-PLYP-D3(BJ)": 8.14}, {"member": "e⁻ + Sc(allyl)3 → Sc(allyl)2⁺ + allyl + 2 e⁻ (X = allyl, allyl)", "ωB97M-V": 8.23, "PBE0-D3(BJ)": 8.12, "r²SCAN-D4": 8.09, "B2GP-PLYP-D3(BJ)": 8.33}, {"member": "e⁻ + ScH3 → ScH2⁺ + H + 2 e⁻ (X = H)", "note": "The methods disagree on the spin of ScH2⁺: the triplet is lower in PBE0-D3(BJ), by up to 0.02 eV. The relaxed ScH2⁺ is taken as the singlet in every method.", "ωB97M-V": 9.68, "PBE0-D3(BJ)": 9.58, "r²SCAN-D4": 9.63, "B2GP-PLYP-D3(BJ)": 9.68, "CCSD(T)": 9.81}, {"member": "e⁻ + ScMe3 → ScMe2⁺ + CH3 + 2 e⁻ (X = Me)", "ωB97M-V": 8.93, "PBE0-D3(BJ)": 8.81, "r²SCAN-D4": 8.65, "B2GP-PLYP-D3(BJ)": 8.92, "CCSD(T)": 9.11}, {"member": "e⁻ + ScEt3 → ScEt2⁺ (rearranged) + C2H5 + 2 e⁻ (X = Et)", "note": "ScEt3 has 3 further Sc–C contacts at a bonding distance (2.54, 2.55, 2.56 Å) and 3 further Sc–H contacts at a bonding distance (2.23, 2.24, 2.25 Å). ScEt2⁺ has 2 new Sc–C contacts at a bonding distance (2.35 Å). So this value isn't comparable with an intact ion's.", "ωB97M-V": 8.17, "PBE0-D3(BJ)": 8.03, "r²SCAN-D4": 7.9, "B2GP-PLYP-D3(BJ)": 8.18, "CCSD(T)": 8.32}, {"member": "e⁻ + Sc(vinyl)3 → Sc(vinyl)2⁺ + C2H3 + 2 e⁻ (X = vinyl, vinyl)", "note": "Sc(vinyl)3 has 3 further Sc–C contacts at a bonding distance (2.46, 2.47 Å) and 3 further Sc–H contacts at a bonding distance (2.18, 2.19 Å).", "ωB97M-V": 9.13, "PBE0-D3(BJ)": 8.97, "r²SCAN-D4": 8.88, "B2GP-PLYP-D3(BJ)": 9.19, "CCSD(T)": 9.32}, {"member": "e⁻ + Sc(SiH3)3 → Sc(SiH3)2⁺ (rearranged) + SiH3 + 2 e⁻ (X = SiH3, silyl)", "note": "Sc(SiH3)2⁺ has 2 new Sc–H contacts at a bonding distance (1.99 Å) and 1 new Si–Si contact at a bonding distance (2.32 Å). So this value isn't comparable with an intact ion's. ωB97M-V is 0.53 eV from CCSD(T) for this value, so the main value is unsure.", "ωB97M-V": 8.27, "PBE0-D3(BJ)": 8.13, "r²SCAN-D4": 7.95, "B2GP-PLYP-D3(BJ)": 8.48, "CCSD(T)": 8.8}, {"member": "e⁻ + ScF3 → ScF2⁺ + F + 2 e⁻ (X = F)", "ωB97M-V": 13.75, "PBE0-D3(BJ)": 13.66, "r²SCAN-D4": 13.69, "B2GP-PLYP-D3(BJ)": 13.84, "CCSD(T)": 13.95}, {"member": "e⁻ + ScCl3 → ScCl2⁺ + Cl + 2 e⁻ (X = Cl)", "ωB97M-V": 12.27, "PBE0-D3(BJ)": 12.21, "r²SCAN-D4": 12.22, "B2GP-PLYP-D3(BJ)": 12.32, "CCSD(T)": 12.38}, {"member": "e⁻ + Sc(NCO)3 → Sc(NCO)2⁺ + NCO + 2 e⁻ (X = NCO, isocyanato)", "ωB97M-V": 11.99, "PBE0-D3(BJ)": 11.94, "r²SCAN-D4": 11.81, "B2GP-PLYP-D3(BJ)": 12.22, "CCSD(T)": 12.22}, {"member": "e⁻ + Sc(NH2)3 → Sc(NH2)2⁺ + NH2 + 2 e⁻ (X = NH2, amido)", "ωB97M-V": 10.1, "PBE0-D3(BJ)": 9.96, "r²SCAN-D4": 9.85, "B2GP-PLYP-D3(BJ)": 10.17, "CCSD(T)": 10.3}, {"member": "e⁻ + Sc(NHMe)3 → Sc(NHMe)2⁺ + NHMe + 2 e⁻ (X = NHMe, methylamido)", "ωB97M-V": 9.45, "PBE0-D3(BJ)": 9.32, "r²SCAN-D4": 9.18, "B2GP-PLYP-D3(BJ)": 9.53, "CCSD(T)": 9.68}, {"member": "e⁻ + Sc(NMe2)3 → Sc(NMe2)2⁺ + NMe2 + 2 e⁻ (X = NMe2, dimethylamido)", "ωB97M-V": 9.02, "PBE0-D3(BJ)": 8.86, "r²SCAN-D4": 8.71, "B2GP-PLYP-D3(BJ)": 9.09}, {"member": "e⁻ + Sc(OH)3 → Sc(OH)2⁺ + OH + 2 e⁻ (X = OH, hydroxo)", "ωB97M-V": 11.38, "PBE0-D3(BJ)": 11.24, "r²SCAN-D4": 11.22, "B2GP-PLYP-D3(BJ)": 11.48, "CCSD(T)": 11.61}, {"member": "e⁻ + Sc(OMe)3 → Sc(OMe)2⁺ + OCH3 + 2 e⁻ (X = OMe, methoxo)", "ωB97M-V": 10.51, "PBE0-D3(BJ)": 10.36, "r²SCAN-D4": 10.27, "B2GP-PLYP-D3(BJ)": 10.63, "CCSD(T)": 10.77}, {"member": "e⁻ + Sc(OEt)3 → Sc(OEt)2⁺ + OEt + 2 e⁻ (X = OEt, ethoxo)", "note": "OEt keeps 1 imaginary mode, of up to 64i cm⁻¹, which pushing the atoms that way didn't remove.", "ωB97M-V": 10.4, "PBE0-D3(BJ)": 10.23, "r²SCAN-D4": 10.15, "B2GP-PLYP-D3(BJ)": 10.53}, {"member": "e⁻ + Sc(SH)3 → Sc(SH)2⁺ + SH + 2 e⁻ (X = SH, sulfanyl)", "ωB97M-V": 10.64, "PBE0-D3(BJ)": 10.59, "r²SCAN-D4": 10.53, "B2GP-PLYP-D3(BJ)": 10.7, "CCSD(T)": 10.77}, {"member": "e⁻ + Sc(SMe)3 → Sc(SMe)2⁺ + SMe + 2 e⁻ (X = SMe, methanethiolato)", "note": "Sc(SMe)3 has 1 further Sc–H contact at a bonding distance (2.21 Å).", "ωB97M-V": 9.77, "PBE0-D3(BJ)": 9.73, "r²SCAN-D4": 9.67, "B2GP-PLYP-D3(BJ)": 9.86, "CCSD(T)": 9.95}, {"member": "e⁻ + Sc(OAc)3 → Sc(OAc)2⁺ + OAc + 2 e⁻ (X = OAc, acetato)", "ωB97M-V": 11.4, "PBE0-D3(BJ)": 11.06, "r²SCAN-D4": 10.96, "B2GP-PLYP-D3(BJ)": 11.44}], "agreement": {"margin": 0.05, "all methods": {"on_each_member's_sign": {"agree": 20, "disagree": 0}, "on_each_pair's_order": {"agree": 180, "disagree": 2, "too_close_to_tell": 8}}, "PBE0-D3(BJ) against ωB97M-V": {"on_each_member's_sign": {"agree": 20, "disagree": 0}, "on_each_pair's_order": {"agree": 185, "disagree": 0, "too_close_to_tell": 5}, "mean_difference": -0.127, "mean_absolute_difference_as_percent_of_the_mean_size": 1.3, "mean_absolute_difference_in_changes_between_members_as_percent_of_their_mean_size": 3.5}, "r²SCAN-D4 against ωB97M-V": {"on_each_member's_sign": {"agree": 20, "disagree": 0}, "on_each_pair's_order": {"agree": 182, "disagree": 1, "too_close_to_tell": 7}, "mean_difference": -0.196, "mean_absolute_difference_as_percent_of_the_mean_size": 2.0, "mean_absolute_difference_in_changes_between_members_as_percent_of_their_mean_size": 6.8}, "B2GP-PLYP-D3(BJ) against ωB97M-V": {"on_each_member's_sign": {"agree": 20, "disagree": 0}, "on_each_pair's_order": {"agree": 185, "disagree": 0, "too_close_to_tell": 5}, "mean_difference": 0.09, "mean_absolute_difference_as_percent_of_the_mean_size": 0.9, "mean_absolute_difference_in_changes_between_members_as_percent_of_their_mean_size": 3.9}, "CCSD(T) against ωB97M-V": {"on_each_member's_sign": {"agree": 14, "disagree": 0}, "on_each_pair's_order": {"agree": 90, "disagree": 0, "too_close_to_tell": 1}, "mean_difference": 0.211, "mean_absolute_difference_as_percent_of_the_mean_size": 2.0, "mean_absolute_difference_in_changes_between_members_as_percent_of_their_mean_size": 5.1}}}, {"quantity": "the threshold at 0 K of dissociative attachment, with the electron on what remains, in eV", "methods_and_checks": ["A threshold is the least energy that an electron has to bring for the parts at rest, with no barrier or resonance calculated, and a negative one means that the step gives out energy. Single points in PySCF, in a triple-zeta basis with diffuse functions (quadruple zeta for CCSD(T)), on ωB97X-D3(BJ) structures, with a shared spin–orbit shift and, unless the value is vertical, zero-point energy. A member may never have been made. Each ion has the lowest form that any start reached. Other isomers weren't searched for, and may lie lower. Thresholds of attachment aren't checked against measurements."], "members": [{"member": "e⁻ + ScCp3 → ScCp2⁻ + Cp (X = Cp)", "note": "The singlet of ScCp2⁻ lies too close to its triplet to be sure of its spin.", "ωB97M-V": 3.14, "PBE0-D3(BJ)": 2.82, "r²SCAN-D4": 2.71, "B2GP-PLYP-D3(BJ)": 3.35}, {"member": "e⁻ + Sc(allyl)3 → Sc(allyl)2⁻ + allyl (X = allyl, allyl)", "note": "The methods disagree on the spin of Sc(allyl)2⁻: the triplet is lower in PBE0-D3(BJ) and r²SCAN-D4, by up to 0.14 eV. The relaxed Sc(allyl)2⁻ is taken as the singlet in every method.", "ωB97M-V": 2.57, "PBE0-D3(BJ)": 2.44, "r²SCAN-D4": 2.43, "B2GP-PLYP-D3(BJ)": 2.61}, {"member": "e⁻ + ScH3 → ScH2⁻ + H (X = H)", "note": "In ωB97M-V, ScH2⁻ is a mixture of spins (⟨S²⟩ is 0.46, against 0.00 for a pure singlet), and no energy is corrected for that.", "ωB97M-V": 2.34, "PBE0-D3(BJ)": 2.07, "r²SCAN-D4": 2.08, "B2GP-PLYP-D3(BJ)": 2.3, "CCSD(T)": 2.26}, {"member": "e⁻ + ScMe3 → ScMe2⁻ + CH3 (X = Me)", "note": "In the reference determinant of CCSD(T), ScMe2⁻ is a mixture of spins (⟨S²⟩ is 0.45, against 0.00 for a pure singlet), which makes CCSD(T) less sure.", "ωB97M-V": 2.2, "PBE0-D3(BJ)": 2.14, "r²SCAN-D4": 1.94, "B2GP-PLYP-D3(BJ)": 2.09, "CCSD(T)": 2.08}, {"member": "e⁻ + ScEt3 → ScEt2⁻ + C2H5 (X = Et)", "note": "ScEt3 has 3 further Sc–C contacts at a bonding distance (2.54, 2.55, 2.56 Å) and 3 further Sc–H contacts at a bonding distance (2.23, 2.24, 2.25 Å). In the reference determinant of CCSD(T), ScEt2⁻ is a mixture of spins (⟨S²⟩ is 0.40, against 0.00 for a pure singlet), which makes CCSD(T) less sure.", "ωB97M-V": 2.16, "PBE0-D3(BJ)": 2.1, "r²SCAN-D4": 2.02, "B2GP-PLYP-D3(BJ)": 2.12, "CCSD(T)": 2.11}, {"member": "e⁻ + Sc(vinyl)3 → Sc(vinyl)2⁻ (rearranged) + C2H3 (X = vinyl, vinyl)", "note": "Sc(vinyl)3 has 3 further Sc–C contacts at a bonding distance (2.46, 2.47 Å) and 3 further Sc–H contacts at a bonding distance (2.18, 2.19 Å). Sc(vinyl)2⁻ has 2 stretched or broken Sc–H bonds (2.88, 2.91 Å). So this value isn't comparable with an intact ion's. In the reference determinant of CCSD(T), Sc(vinyl)2⁻ is a mixture of spins (⟨S²⟩ is 0.64, against 0.00 for a pure singlet), which makes CCSD(T) and B2GP-PLYP-D3(BJ) less sure.", "ωB97M-V": 3.12, "PBE0-D3(BJ)": 2.95, "r²SCAN-D4": 2.95, "B2GP-PLYP-D3(BJ)": 3.23, "CCSD(T)": 3.14}, {"member": "e⁻ + Sc(SiH3)3 → Sc(SiH3)2⁻ + SiH3 (X = SiH3, silyl)", "note": "The methods disagree on the spin of Sc(SiH3)2⁻: the triplet is lower in PBE0-D3(BJ) and r²SCAN-D4, by up to 0.08 eV. The relaxed Sc(SiH3)2⁻ is taken as the singlet in every method. In ωB97M-V, Sc(SiH3)2⁻ is a mixture of spins (⟨S²⟩ is 0.36, against 0.00 for a pure singlet), and no energy is corrected for that.", "ωB97M-V": 0.69, "PBE0-D3(BJ)": 0.8, "r²SCAN-D4": 0.71, "B2GP-PLYP-D3(BJ)": 0.91, "CCSD(T)": 0.87}, {"member": "e⁻ + ScF3 → ScF2⁻ + F (X = F)", "ωB97M-V": 5.65, "PBE0-D3(BJ)": 5.61, "r²SCAN-D4": 5.88, "B2GP-PLYP-D3(BJ)": 5.66, "CCSD(T)": 5.58}, {"member": "e⁻ + ScCl3 → ScCl2⁻ + Cl (X = Cl)", "note": "In the reference determinant of CCSD(T), ScCl2⁻ is a mixture of spins (⟨S²⟩ is 0.34, against 0.00 for a pure singlet), which makes CCSD(T) less sure.", "ωB97M-V": 3.53, "PBE0-D3(BJ)": 3.7, "r²SCAN-D4": 3.84, "B2GP-PLYP-D3(BJ)": 3.68, "CCSD(T)": 3.7}, {"member": "e⁻ + Sc(NCO)3 → Sc(NCO)2⁻ + NCO (X = NCO, isocyanato)", "note": "In the reference determinant of CCSD(T), Sc(NCO)2⁻ is a mixture of spins (⟨S²⟩ is 0.27, against 0.00 for a pure singlet), which makes CCSD(T) less sure.", "ωB97M-V": 3.53, "PBE0-D3(BJ)": 3.74, "r²SCAN-D4": 3.76, "B2GP-PLYP-D3(BJ)": 3.82, "CCSD(T)": 3.69}, {"member": "e⁻ + Sc(NH2)3 → Sc(NH2)2⁻ + NH2 (X = NH2, amido)", "ωB97M-V": 3.76, "PBE0-D3(BJ)": 3.68, "r²SCAN-D4": 3.75, "B2GP-PLYP-D3(BJ)": 3.73, "CCSD(T)": 3.62}, {"member": "e⁻ + Sc(NHMe)3 → Sc(NHMe)2⁻ + NHMe (X = NHMe, methylamido)", "ωB97M-V": 3.36, "PBE0-D3(BJ)": 3.28, "r²SCAN-D4": 3.3, "B2GP-PLYP-D3(BJ)": 3.4, "CCSD(T)": 3.28}, {"member": "e⁻ + Sc(NMe2)3 → Sc(NMe2)2⁻ + NMe2 (X = NMe2, dimethylamido)", "ωB97M-V": 3.14, "PBE0-D3(BJ)": 3.08, "r²SCAN-D4": 3.06, "B2GP-PLYP-D3(BJ)": 3.22}, {"member": "e⁻ + Sc(OH)3 → Sc(OH)2⁻ + OH (X = OH, hydroxo)", "ωB97M-V": 4.79, "PBE0-D3(BJ)": 4.71, "r²SCAN-D4": 4.86, "B2GP-PLYP-D3(BJ)": 4.82, "CCSD(T)": 4.75}, {"member": "e⁻ + Sc(OMe)3 → Sc(OMe)2⁻ + OCH3 (X = OMe, methoxo)", "ωB97M-V": 4.16, "PBE0-D3(BJ)": 4.08, "r²SCAN-D4": 4.19, "B2GP-PLYP-D3(BJ)": 4.29, "CCSD(T)": 4.2}, {"member": "e⁻ + Sc(OEt)3 → Sc(OEt)2⁻ + OEt (X = OEt, ethoxo)", "note": "OEt keeps 1 imaginary mode, of up to 64i cm⁻¹, which pushing the atoms that way didn't remove.", "ωB97M-V": 4.15, "PBE0-D3(BJ)": 4.07, "r²SCAN-D4": 4.15, "B2GP-PLYP-D3(BJ)": 4.3}, {"member": "e⁻ + Sc(SH)3 → Sc(SH)2⁻ + SH (X = SH, sulfanyl)", "ωB97M-V": 2.41, "PBE0-D3(BJ)": 2.62, "r²SCAN-D4": 2.7, "B2GP-PLYP-D3(BJ)": 2.56, "CCSD(T)": 2.47}, {"member": "e⁻ + Sc(SMe)3 → Sc(SMe)2⁻ (rearranged) + SMe (X = SMe, methanethiolato)", "note": "Sc(SMe)3 has 1 further Sc–H contact at a bonding distance (2.21 Å). Sc(SMe)2⁻ has 2 stretched or broken Sc–H bonds (2.83, 2.84 Å). So this value isn't comparable with an intact ion's. In ωB97M-V, Sc(SMe)2⁻ is a mixture of spins (⟨S²⟩ is 0.31, against 0.00 for a pure singlet), and no energy is corrected for that.", "ωB97M-V": 2.74, "PBE0-D3(BJ)": 2.8, "r²SCAN-D4": 2.83, "B2GP-PLYP-D3(BJ)": 3.05, "CCSD(T)": 2.88}, {"member": "e⁻ + Sc(OAc)3 → Sc(OAc)2⁻ + OAc (X = OAc, acetato)", "ωB97M-V": 5.77, "PBE0-D3(BJ)": 5.52, "r²SCAN-D4": 5.43, "B2GP-PLYP-D3(BJ)": 5.75}], "agreement": {"margin": 0.05, "all methods": {"on_each_member's_sign": {"agree": 19, "disagree": 0}, "on_each_pair's_order": {"agree": 156, "disagree": 9, "too_close_to_tell": 6}}, "PBE0-D3(BJ) against ωB97M-V": {"on_each_member's_sign": {"agree": 19, "disagree": 0}, "on_each_pair's_order": {"agree": 158, "disagree": 4, "too_close_to_tell": 9}, "mean_difference": -0.0526, "mean_absolute_difference_as_percent_of_the_mean_size": 4.0, "mean_absolute_difference_in_changes_between_members_as_percent_of_their_mean_size": 12.1}, "r²SCAN-D4 against ωB97M-V": {"on_each_member's_sign": {"agree": 19, "disagree": 0}, "on_each_pair's_order": {"agree": 159, "disagree": 4, "too_close_to_tell": 8}, "mean_difference": -0.0326, "mean_absolute_difference_as_percent_of_the_mean_size": 5.0, "mean_absolute_difference_in_changes_between_members_as_percent_of_their_mean_size": 17.5}, "B2GP-PLYP-D3(BJ) against ωB97M-V": {"on_each_member's_sign": {"agree": 19, "disagree": 0}, "on_each_pair's_order": {"agree": 161, "disagree": 1, "too_close_to_tell": 9}, "mean_difference": 0.0884, "mean_absolute_difference_as_percent_of_the_mean_size": 3.4, "mean_absolute_difference_in_changes_between_members_as_percent_of_their_mean_size": 9.8}, "CCSD(T) against ωB97M-V": {"on_each_member's_sign": {"agree": 14, "disagree": 0}, "on_each_pair's_order": {"agree": 87, "disagree": 2, "too_close_to_tell": 2}, "mean_difference": 0.0136, "mean_absolute_difference_as_percent_of_the_mean_size": 3.0, "mean_absolute_difference_in_changes_between_members_as_percent_of_their_mean_size": 9.3}}}]}